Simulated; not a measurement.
{"formula": "FeSi4P4", "space_group": "P1", "property": "Seebeck coefficient against doping and temperature", "of": {"carriers": "electrons"}, "method": {"name": "Boltzmann equation at a constant relaxation time, on r²SCAN's bands with spin–orbit coupling", "program": "The DFT code and BoltzTraP2 26.3.1"}, "notes": ["Each mass is that of one parabolic band with as many electrons and the same conductivity or Seebeck coefficient. Those are of the electrons alone, and count the undoped crystal's own among them.", "The values without an axis are for grains of all orientations side by side. In so low a symmetry the axes are the conductivity's principal ones, which are found anew at each doping and temperature.", "While one sign of carrier conducts, the coefficient depends on how the relaxation time changes with energy, and not on its length. The second set of values has scattering in proportion to the density of states, which in doped crystals missed measurements by more, nearly always falling short, and sometimes had the wrong sign.", "Doping only moves the Fermi level in the static crystal's bands, which is crude at 10²¹ per cm³. Phonon drag and polarons are left out, and whether the crystal can be so doped or so heated isn't calculated.", "The remaining notes are on the crystal's structure and ground state.", "The gap in r²SCAN is typically 20 to 30% too narrow, by our tests."], "caution": "Some of these results are doubtful; see the notes after them.", "values": {"net_doping_per_cm3": [1e+18, 1e+19, 1e+20, 1e+21], "seebeck_coefficient_microvolt_per_K": {"300 K": [-549, -352, -171, -51], "600 K": [-645, -447, -254, -100], "900 K": [-689, -507, -312, -142]}, "seebeck_coefficient_with_scattering_by_density_of_states_microvolt_per_K": {"300 K": [-484, -289, -121, -19], "600 K": [-585, -388, -199, -47], "900 K": [-634, -442, -247, -75]}, "seebeck_coefficient_by_axis_microvolt_per_K": {"best conducting": {"300 K": [-545, -349, -167, -43], "600 K": [-637, -439, -246, -83], "900 K": [-679, -491, -295, -120]}, "second": {"300 K": [-545, -349, -170, -54], "600 K": [-646, -449, -257, -109], "900 K": [-698, -516, -322, -158]}, "third": {"300 K": [-602, -404, -204, -88], "600 K": [-698, -500, -304, -152], "900 K": [-720, -568, -373, -191]}}, "conductivity_over_relaxation_time_1e18_per_ohm_m_s": {"300 K": [0.047, 0.47, 4.5, 36], "600 K": [0.042, 0.41, 4.0, 35], "900 K": [0.039, 0.37, 3.7, 32]}, "conductivity_over_relaxation_time_by_axis_1e18_per_ohm_m_s": {"best conducting": {"300 K": [0.093, 0.93, 8.7, 65], "600 K": [0.079, 0.79, 7.6, 60], "900 K": [0.069, 0.67, 6.5, 53]}, "second": {"300 K": [0.039, 0.39, 3.7, 31], "600 K": [0.034, 0.34, 3.4, 30], "900 K": [0.033, 0.31, 3.1, 29]}, "third": {"300 K": [0.0087, 0.088, 0.99, 12], "600 K": [0.011, 0.11, 1.2, 14], "900 K": [0.014, 0.13, 1.4, 15]}}, "undoped_seebeck_coefficient_microvolt_per_K": {"600 K": -667, "900 K": -477}, "undoped_seebeck_coefficient_with_scattering_by_density_of_states_microvolt_per_K": {"600 K": -1018, "900 K": -704}, "undoped_seebeck_coefficient_by_axis_microvolt_per_K": {"best conducting": {"600 K": -881, "900 K": -606}, "second": {"600 K": -717, "900 K": -485}, "third": {"600 K": 183, "900 K": -63}}, "undoped_conductivity_over_relaxation_time_1e18_per_ohm_m_s": {"600 K": 7.1e-05, "900 K": 0.0082}, "undoped_conductivity_over_relaxation_time_by_axis_1e18_per_ohm_m_s": {"best conducting": {"600 K": 0.00012, "900 K": 0.013}, "second": {"600 K": 5.7e-05, "900 K": 0.0069}, "third": {"600 K": 3.4e-05, "900 K": 0.0043}}, "undoped_carriers_of_each_sign_per_cm3": {"600 K": 1300000000000000.0, "900 K": 1.7e+17}, "fermi_level_above_the_conduction_band_bottom_eV": {"300 K": [-0.1, -0.03, 0.04, 0.21], "600 K": [-0.26, -0.14, -0.01, 0.19], "900 K": [-0.44, -0.26, -0.07, 0.16]}, "conductivity_mass_in_electron_masses": {"300 K": [0.6, 0.6, 0.63, 0.79], "600 K": [0.68, 0.68, 0.7, 0.81], "900 K": [0.76, 0.76, 0.77, 0.87]}, "seebeck_mass_in_electron_masses": {"300 K": [1.5, 1.5, 1.6, 1.7], "600 K": [1.6, 1.6, 1.6, 1.8], "900 K": [1.7, 1.7, 1.7, 1.9]}, "highest_power_factor_over_relaxation_time_1e10_W_per_m_K2_s": {"300 K": 13, "600 K": 35, "900 K": 66}, "doping_at_that_power_factor_per_cm3": {"300 K": 2e+20, "600 K": 6e+20, "900 K": 1e+21}, "seebeck_coefficient_at_that_power_factor_microvolt_per_K": {"300 K": -142, "600 K": -130, "900 K": -142}, "gap_of_these_bands_eV": 1.27}, "structure": {"cell": {"a": 4.873, "b": 5.545, "c": 6.06, "alpha": 85.34, "beta": 68.37, "gamma": 70.39}, "sites": [["Fe", "1a", 0, 0, 0], ["Si", "1a", 0.2385, 0.3382, 0.431], ["Si", "1a", 0.3458, 0.5999, 0.8853], ["Si", "1a", 0.681, 0.7771, 0.2165], ["Si", "1a", 0.8473, 0.9715, 0.6973], ["P", "1a", 0.1568, 0.0112, 0.3092], ["P", "1a", 0.3296, 0.2194, 0.7686], ["P", "1a", 0.6341, 0.3998, 0.1177], ["P", "1a", 0.7637, 0.6423, 0.5646]], "relaxed_in": "r²SCAN", "starting_structure": "a calculated one from the Materials Project"}, "ground_state": {"method": "r²SCAN", "program": "dft", "energy_above_hull_meV_per_atom": 0, "magnetic_order": "none"}, "notes_on_the_results": {"notes": ["The undoped crystal's own electrons and holes change the coefficient by 10 μV/K or more up to 10¹⁸ per cm³ at 900 K, and the second set's often at heavier doping and lower temperature too. Those values hang on the gap, and on giving electrons and holes the same relaxation time. r²SCAN usually makes a gap too narrow. HSE06 gives these bands a gap of 1.76 eV.", "The bands have a gap of 1.27 eV, against a gap of 1.29 eV without spin–orbit coupling.", "Within 0.3 eV of their bottom, the conduction bands have minima at a point near k = (0.08, 0.39, 0.5) (2 valleys, with one spin), at the zone-boundary point k = (0, 0.5, −0.5) (one valley, with one spin, 0.01 eV higher), at the zone-boundary point k = (0, 0, 0.5) (one valley, 0.04 eV higher), at the zone-boundary point k = (0.5, 0, 0.5) (one valley, 0.18 eV higher) and further off at other points. Here k is in the reciprocal axes of the conventional cell. Valleys with a barrier of under 15 meV between them count as one. Where the coupling parts the spins, a valley that is named for a point may lie beside it. Where two bands cross, the interpolation can make the crossing look like a valley.", "The sums count the calculated bands' states within 1.2 eV of the band edges, with BoltzTraP2's limit on the Fermi function's argument (fd._FD_XMAX) set to 60. For the second set, our script finds the mean squared velocity at each energy in bins of 0.005 meV, on up to eight randomly shifted k-meshes.", "BoltzTraP2 interpolated the bands from 683 k-points that symmetry leaves distinct, and misses further points near the edges by about 3 meV. As a check, the sums were repeated with those further points in the interpolation, with other random shifts. That changes the given tables of Seebeck coefficients and conductivities by 4% or less, with a coefficient's size taken as at least 86 μV/K and at most 500.", "The undoped values hang on the gap, and the coefficient above all on the assumption that electrons and holes have the same relaxation time. At 600 K they hold only for a perfect crystal, since a real one's defects can outnumber so few carriers. At 300 K so few carriers cross the gap that they aren't given.", "The highest power factor is sought among the dopings of 10¹⁷ to 10²¹ per cm³ that give the coefficient the carriers' own sign, and leave the Fermi level within 0.5 eV of the gap. At 900 K it is still rising at one of those limits."], "on_the_method": {"known_error": "In our only tests with gaps over 1 eV in r²SCAN, on three oxides and TiCoSb, whose gaps reach 2.2 eV, it fell short of all 14 measured coefficients, typically by a third."}}, "run_times": {"this_property": ["r²SCAN+SOC single point with band energies, 3 runs (9 atoms, 75 k-points): from 22 s (bands at 141 k-points) to 40 s (bands at 311 k-points) on 16 vCPUs (AMD EPYC), summing to 94 s.", "BoltzTraP2, band interpolation and Boltzmann transport, 2 runs (9 atoms, 20 bands): 35 s (723 irreducible k-points) and 44 s (683 irreducible k-points) on 4 vCPUs (AMD EPYC).", "BoltzTraP2, band interpolation and search for valleys (9 atoms, 20 bands, 683 irreducible k-points): 11 s on 4 vCPUs (AMD EPYC).", "Together these used 31 vCPU-minutes."]}}